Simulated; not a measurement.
{"series": "A free film of a compound in the phase α-PbO₂-type (Pbcn) with (001) faces, 5 layers of cations thick, at its crystal's own lattice, bare", "what_changes": "the compound", "about": "These values are gathered from the members' own records, and the series may have further members that aren't given here. A pair of members is compared in the methods that have both. The methods disagree on it if two put it in opposite orders, each by more than any stated margin, and it's otherwise too close to tell if one is within that margin. Signs are counted likewise. A percentage is null where the mean size is within the margin. Agreement between methods doesn't show that they're right.", "quantities": [{"quantity": "the mean surface energy of its two faces, in J/m²", "methods_and_checks": ["Single points, in VASP unless another code is named, on r²SCAN+rVV10 structures that the learned potential PET-MAD searched, at 0 K with static nuclei. One-shot HSE06 is HSE06's energy and levels on r²SCAN+rVV10's orbitals, without self-consistency. r²SCAN+rVV10's bare surface energies, as means over Wulff shapes, against 17 measured on oxides, nearly all by calorimetry on powders: 28% off on average (our mark is 25%), and 7 are too large in size; the changes between them are 79% off (mark 50%), and 37 of 49 go the right way. This missed our marks. The measurements disagree too: monoclinic ZrO2 has 3.45 J/m² by its heat of solution (Radha et al., 2009), and 1.93 by that of adsorbing water (Drazin and Castro, 2015). r²SCAN+rVV10's shifts of the outer atoms, against 18 from diffraction on TiO2, Al2O3, MgO and ZnO: 64% off on average (our mark is 40%), and 12 are too large in size; 16 of 18 have the right sign. This missed our marks. A search with twice the effort, from another seed, found a lower form, by over 0.02 J/m², in 0 of 40 bare films that keep their phase. The largest gain was 0.00 J/m², or 0% of their mean surface energy. The records give the forms so found, but a film with no such start may have missed as much."], "members": [{"member": "TiO2", "r²SCAN+rVV10": 1.577, "r²SCAN": 1.342, "PBEsol": 1.231, "LDA": 1.472, "one-shot HSE06": 1.201, "HSE06": 1.207}, {"member": "SnO2", "r²SCAN+rVV10": 1.899, "r²SCAN": 1.667, "PBEsol": 1.517, "LDA": 1.776, "one-shot HSE06": 1.563}, {"member": "GeO2", "r²SCAN+rVV10": 1.713, "r²SCAN": 1.413, "PBEsol": 1.218, "LDA": 1.557, "one-shot HSE06": 1.199}], "agreement": {"margin": 0.02, "all methods": {"on_each_member's_sign": {"agree": 3, "disagree": 0}, "on_each_pair's_order": {"agree": 2, "disagree": 0, "too_close_to_tell": 1}}, "r²SCAN against r²SCAN+rVV10": {"on_each_member's_sign": {"agree": 3, "disagree": 0}, "on_each_pair's_order": {"agree": 3, "disagree": 0}, "mean_difference": -0.256, "mean_absolute_difference_as_percent_of_the_mean_size": 14.8, "mean_absolute_difference_in_changes_between_members_as_percent_of_their_mean_size": 21.1}, "PBEsol against r²SCAN+rVV10": {"on_each_member's_sign": {"agree": 3, "disagree": 0}, "on_each_pair's_order": {"agree": 2, "disagree": 0, "too_close_to_tell": 1}, "mean_difference": -0.408, "mean_absolute_difference_as_percent_of_the_mean_size": 23.6, "mean_absolute_difference_in_changes_between_members_as_percent_of_their_mean_size": 46.3}, "LDA against r²SCAN+rVV10": {"on_each_member's_sign": {"agree": 3, "disagree": 0}, "on_each_pair's_order": {"agree": 3, "disagree": 0}, "mean_difference": -0.128, "mean_absolute_difference_as_percent_of_the_mean_size": 7.4, "mean_absolute_difference_in_changes_between_members_as_percent_of_their_mean_size": 15.8}, "one-shot HSE06 against r²SCAN+rVV10": {"on_each_member's_sign": {"agree": 3, "disagree": 0}, "on_each_pair's_order": {"agree": 2, "disagree": 0, "too_close_to_tell": 1}, "mean_difference": -0.409, "mean_absolute_difference_as_percent_of_the_mean_size": 23.6, "mean_absolute_difference_in_changes_between_members_as_percent_of_their_mean_size": 55.3}}}, {"quantity": "the film's energy over the compound's usual crystal, in meV per cation", "methods_and_checks": ["Single points, in VASP unless another code is named, on r²SCAN+rVV10 structures that the learned potential PET-MAD searched, at 0 K with static nuclei. One-shot HSE06 is HSE06's energy and levels on r²SCAN+rVV10's orbitals, without self-consistency. r²SCAN+rVV10's bare surface energies, as means over Wulff shapes, against 17 measured on oxides, nearly all by calorimetry on powders: 28% off on average (our mark is 25%), and 7 are too large in size; the changes between them are 79% off (mark 50%), and 37 of 49 go the right way. This missed our marks. The measurements disagree too: monoclinic ZrO2 has 3.45 J/m² by its heat of solution (Radha et al., 2009), and 1.93 by that of adsorbing water (Drazin and Castro, 2015). r²SCAN+rVV10's shifts of the outer atoms, against 18 from diffraction on TiO2, Al2O3, MgO and ZnO: 64% off on average (our mark is 40%), and 12 are too large in size; 16 of 18 have the right sign. This missed our marks. A search with twice the effort, from another seed, found a lower form, by over 0.02 J/m², in 0 of 40 bare films that keep their phase. The largest gain was 0.00 J/m², or 0% of their mean surface energy. The records give the forms so found, but a film with no such start may have missed as much."], "members": [{"member": "TiO2", "r²SCAN+rVV10": 464.2, "r²SCAN": 398.2, "PBEsol": 360.0, "LDA": 429.9, "one-shot HSE06": 365.1, "HSE06": 368.9}, {"member": "SnO2", "r²SCAN+rVV10": 683.1, "r²SCAN": 613.8, "PBEsol": 555.1, "LDA": 636.9, "one-shot HSE06": 587.6}, {"member": "GeO2", "r²SCAN+rVV10": 589.8, "r²SCAN": 512.9, "PBEsol": 446.4, "LDA": 536.7, "one-shot HSE06": 458.0}], "agreement": {"margin": 3.0, "all methods": {"on_each_member's_sign": {"agree": 3, "disagree": 0}, "on_each_pair's_order": {"agree": 3, "disagree": 0}}, "r²SCAN against r²SCAN+rVV10": {"on_each_member's_sign": {"agree": 3, "disagree": 0}, "on_each_pair's_order": {"agree": 3, "disagree": 0}, "mean_difference": -70.7, "mean_absolute_difference_as_percent_of_the_mean_size": 12.2, "mean_absolute_difference_in_changes_between_members_as_percent_of_their_mean_size": 5.0}, "PBEsol against r²SCAN+rVV10": {"on_each_member's_sign": {"agree": 3, "disagree": 0}, "on_each_pair's_order": {"agree": 3, "disagree": 0}, "mean_difference": -125.0, "mean_absolute_difference_as_percent_of_the_mean_size": 21.6, "mean_absolute_difference_in_changes_between_members_as_percent_of_their_mean_size": 17.9}, "LDA against r²SCAN+rVV10": {"on_each_member's_sign": {"agree": 3, "disagree": 0}, "on_each_pair's_order": {"agree": 3, "disagree": 0}, "mean_difference": -44.5, "mean_absolute_difference_as_percent_of_the_mean_size": 7.7, "mean_absolute_difference_in_changes_between_members_as_percent_of_their_mean_size": 8.6}, "one-shot HSE06 against r²SCAN+rVV10": {"on_each_member's_sign": {"agree": 3, "disagree": 0}, "on_each_pair's_order": {"agree": 3, "disagree": 0}, "mean_difference": -109.0, "mean_absolute_difference_as_percent_of_the_mean_size": 18.8, "mean_absolute_difference_in_changes_between_members_as_percent_of_their_mean_size": 16.6}}}, {"quantity": "the film's gap, in eV", "methods_and_checks": ["Single points, in VASP unless another code is named, on r²SCAN+rVV10 structures that the learned potential PET-MAD searched, at 0 K with static nuclei. One-shot HSE06 is HSE06's energy and levels on r²SCAN+rVV10's orbitals, without self-consistency. The crystals' ionisation energies in HSE06, one-shot or self-consistent, against 9 from photoemission on oxides and GaN: 7% off on average (our mark is 10%), and 3 are too large in size; the changes between them are 71% off (mark 50%), and 24 of 27 go the right way. This missed our marks. A search with twice the effort, from another seed, found a lower form, by over 0.02 J/m², in 0 of 40 bare films that keep their phase. The largest gain was 0.00 J/m², or 0% of their mean surface energy. The records give the forms so found, but a film with no such start may have missed as much. One-shot gaps are wider than self-consistent ones by 10% in TiO2, 32% in CeO2, and within 5% of them in our other compounds that had both."], "members": [{"member": "TiO2", "r²SCAN+rVV10": 2.85, "one-shot HSE06": 4.45, "HSE06": 4.03}, {"member": "SnO2", "r²SCAN+rVV10": 1.22, "one-shot HSE06": 2.25}, {"member": "GeO2", "r²SCAN+rVV10": 3.35, "one-shot HSE06": 4.52}], "agreement": {"margin": 0.05, "all methods": {"on_each_member's_sign": {"agree": 3, "disagree": 0}, "on_each_pair's_order": {"agree": 3, "disagree": 0}}, "one-shot HSE06 against r²SCAN+rVV10": {"on_each_member's_sign": {"agree": 3, "disagree": 0}, "on_each_pair's_order": {"agree": 3, "disagree": 0}, "mean_difference": 1.27, "mean_absolute_difference_as_percent_of_the_mean_size": 51.2, "mean_absolute_difference_in_changes_between_members_as_percent_of_their_mean_size": 26.8}}}, {"quantity": "the crystal's ionisation energy through the film's faces, as their mean, in eV", "methods_and_checks": ["Single points, in VASP unless another code is named, on r²SCAN+rVV10 structures that the learned potential PET-MAD searched, at 0 K with static nuclei. One-shot HSE06 is HSE06's energy and levels on r²SCAN+rVV10's orbitals, without self-consistency. The crystals' ionisation energies in HSE06, one-shot or self-consistent, against 9 from photoemission on oxides and GaN: 7% off on average (our mark is 10%), and 3 are too large in size; the changes between them are 71% off (mark 50%), and 24 of 27 go the right way. This missed our marks. A search with twice the effort, from another seed, found a lower form, by over 0.02 J/m², in 0 of 40 bare films that keep their phase. The largest gain was 0.00 J/m², or 0% of their mean surface energy. The records give the forms so found, but a film with no such start may have missed as much. One-shot gaps are wider than self-consistent ones by 10% in TiO2, 32% in CeO2, and within 5% of them in our other compounds that had both."], "members": [{"member": "TiO2", "r²SCAN+rVV10": 7.33, "one-shot HSE06": 7.99, "HSE06": 8.03}, {"member": "SnO2", "r²SCAN+rVV10": 8.24, "one-shot HSE06": 9.09}, {"member": "GeO2", "r²SCAN+rVV10": 9.06, "one-shot HSE06": 9.9}], "agreement": {"margin": 0.05, "all methods": {"on_each_member's_sign": {"agree": 3, "disagree": 0}, "on_each_pair's_order": {"agree": 3, "disagree": 0}}, "one-shot HSE06 against r²SCAN+rVV10": {"on_each_member's_sign": {"agree": 3, "disagree": 0}, "on_each_pair's_order": {"agree": 3, "disagree": 0}, "mean_difference": 0.783, "mean_absolute_difference_as_percent_of_the_mean_size": 9.5, "mean_absolute_difference_in_changes_between_members_as_percent_of_their_mean_size": 11.0}}}, {"quantity": "the mean surface stress, in N/m", "methods_and_checks": ["Single points, in VASP unless another code is named, on r²SCAN+rVV10 structures that the learned potential PET-MAD searched, at 0 K with static nuclei. One-shot HSE06 is HSE06's energy and levels on r²SCAN+rVV10's orbitals, without self-consistency. It hasn't been checked against measurements. A search with twice the effort, from another seed, found a lower form, by over 0.02 J/m², in 0 of 40 bare films that keep their phase. The largest gain was 0.00 J/m², or 0% of their mean surface energy. The records give the forms so found, but a film with no such start may have missed as much."], "members": [{"member": "TiO2", "r²SCAN+rVV10": 0.62}, {"member": "SnO2", "r²SCAN+rVV10": 2.88}, {"member": "GeO2", "r²SCAN+rVV10": -3.31}]}]}